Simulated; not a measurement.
{"formula": "ZnTe", "space_group": "F-43m", "property": "sound speeds, the Debye temperature, and rough estimates of the thermal conductivity", "method": {"name": "Christoffel's equation for sound, starting from the crystal as relaxed in revPBE+D3", "program": "dft", "run_in": "revPBE+D3", "by_quantity": ["Debye temperature, longitudinal speed of sound, transverse speed of sound: revPBE+D3, from the elastic constants"], "in_general": "The elastic constants, from strained cells in the ground state's own method, give the speeds and the Debye temperature. Cahill's model gives the conductivity of a glass, and Slack's formula a rough one for the crystal, with no scattering calculated and the anharmonicity guessed from Poisson's ratio. In our test on 51 measured crystals, with r²SCAN's elastic constants, Slack's was typically off by a factor of 2.6, either way. The ground state's own program gives the stresses. Our own scripts fit the elastic constants to them, and apply the published formulas."}, "structure": {"cell": {"a": 6.054}, "sites": [["Zn", "4a", 0, 0, 0], ["Te", "4c", 0.25, 0.25, 0.25]], "relaxed_in": "revPBE+D3", "starting_structure": "a measured one from the Crystallography Open Database"}, "values": {"longitudinal_sound_speed_of_a_polycrystal_in_km/s": 3.73, "shear_sound_speed_of_a_polycrystal_in_km/s": 1.97, "Debye_mean_of_the_sound_speeds_in_km/s": 2.18, "highest_sound_speed_in_any_direction_in_km/s": 3.99, "lowest_sound_speed_in_any_direction_in_km/s": 1.55, "acoustic_impedance_of_a_polycrystal_in_MRayl": 21.6, "Debye_temperature_from_the_elastic_constants_in_K": 214, "least_lattice_thermal_conductivity_at_300_K_by_Cahill's_model_in_W/(m_K)": 0.45, "lattice_thermal_conductivity_at_300_K_by_Slack's_formula_in_W/(m_K)": 5.6}, "notes_on_the_results": {"notes": ["Sound, from the elastic constants by the DFT code's revPBE+D3: in a polycrystal 3.73 km/s lengthwise and 1.97 in shear, from a bulk modulus of 50.6 GPa, a shear modulus of 22.4 GPa and a density of 5.78 g/cm³. Its acoustic impedance is 21.6 MRayl.", "The three waves' speeds in km/s are 3.46, 2.32 and 2.32 along a. Over all directions they range from 1.55 to 3.99.", "Debye temperature: 214 K, from a mean speed of 2.18 km/s, which is over the single crystal's directions and weights the slowest waves most.", "Cahill's model gives 0.45 W/(m K) at 300 K for the conductivity that its lattice would have as a glass, which is roughly the least that it could have.", "Slack's formula gives 5.6 W/(m K) at 300 K, for 2 atoms in the primitive cell and a Grüneisen parameter of 1.82, which is only guessed from Poisson's ratio, 0.31. No scattering of phonons was calculated."]}, "run_times": {"this_calculation": ["revPBE+D3 relaxation in a fixed cell for the elastic constants, 2 runs (2 atoms, 7×7×7 k-mesh, 3 steps): 5 s each on 4 vCPUs (Intel Xeon)."]}}